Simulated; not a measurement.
{"material": "amorphous Zr₇₈Si₂₂", "family": "amorphous metals", "design": {"base": "Zr", "second": "Si", "second_percent": 22, "third": null, "third_percent": 0, "fourth": null, "fourth_percent": 0}, "nominal_atomic_percent": {"Si": 22.0, "Zr": 78.0}, "method": "One cell of this glass, which learned potentials quenched from the melt and DFT then relaxed. One cell's values scatter about the glass's. So fast a quench leaves more disorder than a real glass has, and the composition may really crystallise or unmix. VASP then calculated the cells in r²SCAN at one k-point, without spin. A cell counts as relaxed if no force is over 0.15 eV/Å. For the moduli, our DFT code relaxed the atoms of this cell further, to a tolerance of 0.01 eV/Å, in r²SCAN at one k-point, at VASP's volume and with spin treated as in VASP. No atom moved by more than 0.11 Å. Our DFT code then relaxed the atoms again under each of six strains, at ±1%. A cell gives no moduli if an atom then moves by over 0.15 Å. One k-point is coarse for a metal, so a finer mesh could move the moduli either way. The moduli are Voigt's averages, an upper bound. Neighbours are counted within the mean of their solid-angle shells, and their means are over the atoms. The mean bond length is over all those pairs. The check against measurements used each kind of bond's median instead, and not this mean. The formation energy is from the elements' crystals and molecules, whose runs had their own cutoff and k-meshes, with no correction.", "check_against_measurements": {"summary": "Against measurements on amorphous metals, this method's mean error, and its root-mean-square error in a change, were: density 3% high and 9% (31 cases); Young's modulus 9% low and 17% (58 cases, and 2 with no value). Over amorphous materials of all sorts, they were 1% high and 2% for 50 bond lengths, and 1% high and 13% for 53 coordination numbers. No formation energy or thermal conductivity was compared. Magnetisations were compared almost only for alloys rich in Fe, Co and Ni. The spins start parallel, so a dilute alloy can keep a moment here and really be no ferromagnet, as Co₄₅Y₅₅ did, with 0.12 T. Moduli for which DFT relaxed the atoms under strain, as here, weren't compared with measurements. In those that were, a learned potential proposed how the atoms shift, which relaxes them less fully, and so gives stiffer values. So this record's method is probably further below measured moduli, on average, than that comparison shows.", "properties": {"density": {"bar": "missed, with an error in a change of 9%, against a bar of 5.5% and 80% for predicting no change", "least_change_taken_as_resolved": "10%"}, "Young's modulus": {"bar": "unchecked", "least_change_taken_as_resolved": "22%"}}}, "atoms_in_the_cell": {"Si": 22, "Zr": 78}, "density_g_per_cm3": 6.087, "youngs_modulus_gpa": 82.264, "mean_coordination": 12.06, "mean_bond_length_angstrom": 3.143, "formation_energy_ev_per_atom": -0.339, "bulk_modulus_gpa": 105.129, "shear_modulus_gpa": 30.032, "failures": [], "structure_from_the_learned_potential": {"cubic_cell_side_angstrom": 12.807, "positions_angstrom": {"Si": [[12.727, 2.23, 9.907], [9.458, 10.652, 9.92], [11.207, 11.542, 3.754], [12.397, 3.801, 6.365], [11.443, 8.164, 12.425], [6.352, 0.42, 3.521], [3.777, 4.309, 6.795], [5.0, 10.403, 8.761], [11.961, 7.243, 3.62], [8.369, 4.885, 1.25], [0.313, 10.728, 8.005], [7.924, 10.102, 6.139], [2.605, 8.325, 6.656], [2.781, 4.74, 10.571], [7.06, 4.888, 5.049], [7.627, 6.71, 10.441], [7.14, 9.128, 1.236], [4.354, 6.509, 1.986], [9.306, 1.411, 6.049], [5.214, 5.789, 10.634], [2.469, 2.277, 0.284], [1.952, 10.251, 2.585]], "Zr": [[4.422, 6.144, 4.886], [1.579, 3.899, 8.311], [7.538, 9.069, 8.683], [5.993, 4.422, 2.508], [8.196, 7.289, 6.118], [5.405, 8.501, 10.726], [7.642, 1.663, 9.825], [1.211, 11.817, 10.54], [6.124, 11.823, 1.004], [2.566, 1.795, 10.433], [11.328, 12.138, 6.39], [3.543, 1.458, 6.92], [0.32, 9.392, 5.148], [11.545, 1.658, 4.619], [3.964, 11.077, 11.319], [0.621, 6.708, 10.696], [2.528, 4.5, 2.334], [8.987, 0.071, 11.886], [11.257, 6.624, 6.164], [1.462, 6.016, 5.646], [0.305, 7.665, 7.963], [6.845, 11.314, 10.704], [5.197, 2.762, 4.849], [3.872, 12.158, 3.773], [4.413, 4.064, 12.637], [4.936, 0.319, 9.026], [10.283, 2.771, 11.25], [3.454, 6.474, 8.515], [12.644, 6.266, 1.076], [3.121, 6.887, 12.322], [6.575, 10.266, 3.735], [5.256, 1.17, 11.927], [8.694, 8.891, 11.772], [0.087, 11.998, 1.626], [8.412, 2.714, 3.782], [11.188, 10.98, 12.223], [1.324, 9.416, 12.64], [2.425, 9.183, 9.5], [1.95, 2.918, 5.017], [9.574, 4.228, 6.227], [8.682, 12.28, 4.478], [8.508, 12.263, 7.917], [1.87, 7.507, 2.725], [4.335, 9.251, 1.332], [6.73, 7.272, 3.332], [11.682, 4.827, 9.022], [6.483, 6.688, 0.212], [10.422, 9.631, 7.376], [0.768, 1.985, 2.319], [9.534, 7.626, 1.56], [5.341, 8.632, 6.71], [2.895, 11.135, 7.007], [9.862, 9.145, 4.294], [2.804, 12.363, 0.746], [0.752, 0.939, 7.548], [5.84, 11.947, 6.302], [4.901, 3.416, 9.293], [12.064, 9.408, 2.115], [3.699, 9.232, 4.393], [1.062, 12.42, 4.549], [6.319, 5.778, 7.838], [4.314, 1.806, 2.191], [11.362, 12.527, 9.49], [7.279, 4.038, 11.661], [9.975, 7.216, 8.952], [12.678, 1.079, 12.347], [10.782, 3.671, 1.306], [9.459, 5.67, 3.708], [7.026, 2.41, 7.001], [7.495, 1.865, 1.163], [10.398, 0.8, 1.789], [0.599, 3.976, 12.039], [10.003, 5.836, 11.798], [12.385, 4.525, 3.738], [11.97, 9.388, 10.104], [9.205, 10.863, 1.726], [8.742, 4.438, 9.103], [10.642, 2.132, 8.147]]}}, "structure_relaxed_by_dft": {"cubic_cell_side_angstrom": 12.826, "positions_angstrom": {"Si": [[12.709, 2.304, 9.85], [9.446, 10.8, 9.949], [11.03, 11.653, 3.687], [12.387, 3.804, 6.319], [11.443, 8.13, 12.469], [6.505, 1.418, 3.413], [3.675, 4.514, 6.799], [4.972, 10.257, 9.002], [12.132, 7.263, 3.664], [8.372, 5.019, 1.291], [0.31, 10.685, 8.054], [8.057, 10.149, 6.179], [2.627, 8.337, 6.639], [2.741, 4.731, 10.539], [7.175, 4.997, 4.967], [7.642, 6.686, 10.349], [6.965, 9.257, 0.874], [4.38, 6.278, 1.825], [9.389, 1.415, 5.88], [5.206, 5.766, 10.606], [2.509, 2.179, 0.298], [1.755, 10.16, 2.604]], "Zr": [[4.432, 6.39, 4.822], [1.538, 3.928, 8.277], [7.576, 9.134, 8.707], [6.034, 4.157, 2.428], [8.231, 7.35, 6.019], [5.441, 8.461, 10.899], [7.443, 1.585, 9.897], [1.284, 11.729, 10.586], [6.08, 12.038, 1.549], [2.514, 1.805, 10.449], [11.374, 12.159, 6.337], [3.683, 1.47, 6.942], [0.354, 9.418, 5.225], [11.677, 1.519, 4.564], [3.934, 10.956, 11.614], [0.486, 6.593, 10.689], [2.466, 4.439, 2.398], [9.055, 0.105, 11.812], [11.34, 6.621, 6.123], [1.503, 6.052, 5.587], [0.282, 7.653, 7.994], [6.809, 11.236, 11.07], [5.126, 3.149, 5.029], [4.683, 12.419, 4.37], [4.358, 4.023, 12.592], [4.736, 0.144, 9.276], [10.314, 2.807, 11.202], [3.446, 6.588, 8.569], [12.672, 6.279, 1.082], [3.063, 6.897, 12.279], [6.767, 9.966, 3.732], [5.16, 1.08, 12.102], [8.791, 8.836, 11.663], [12.809, 11.972, 1.623], [8.727, 2.946, 3.637], [11.234, 10.952, 12.195], [1.294, 9.365, 12.723], [2.352, 9.152, 9.62], [1.902, 2.867, 5.037], [9.615, 4.284, 6.25], [8.35, 12.402, 4.339], [8.657, 12.365, 7.854], [1.961, 7.475, 2.653], [4.308, 9.104, 1.457], [6.752, 7.17, 3.1], [11.592, 4.76, 8.871], [6.518, 6.618, 0.138], [10.518, 9.641, 7.435], [0.668, 1.972, 2.233], [9.383, 7.794, 1.537], [5.412, 8.705, 6.679], [2.93, 11.129, 7.118], [9.941, 9.223, 4.334], [2.803, 12.335, 1.145], [0.828, 0.915, 7.56], [5.981, 11.729, 6.894], [4.888, 3.412, 9.227], [11.933, 9.426, 2.116], [3.584, 9.535, 4.438], [1.479, 12.43, 4.394], [6.316, 5.757, 7.729], [4.001, 1.787, 2.505], [11.498, 12.527, 9.49], [7.29, 4.076, 11.634], [9.943, 7.049, 8.803], [12.775, 1.023, 12.271], [10.79, 3.789, 1.171], [9.586, 5.851, 3.672], [7.007, 2.052, 6.846], [7.724, 1.939, 0.973], [10.445, 0.868, 1.618], [0.59, 3.915, 12.068], [9.99, 5.835, 11.802], [12.277, 4.476, 3.721], [11.869, 9.349, 10.113], [9.068, 10.913, 1.622], [8.599, 4.245, 9.068], [10.597, 2.05, 8.118]]}}, "run_times": ["melt and quench on the learned potential PET-MAD-S 1.6, 6 runs (100 atoms): 4,523 to 4,773 s each on 4 vCPUs (Intel Xeon).", "tight r²SCAN relaxation in our DFT code, 6 runs (100 atoms): 21 to 57 s each on 16 vCPUs (AMD EPYC).", "r²SCAN relaxations in our DFT code at a strain of each sign, 29 runs (100 atoms): 41 to 96 s each on 16 vCPUs (AMD EPYC, Intel Xeon)."]}